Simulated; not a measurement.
{"material": "amorphous Zn₀.₆Sc₀.₄O₁.₀₃N₀.₁₁ on GaN", "family": "amorphous insulators on GaN and silicon carbide", "design": {"channel": "GaN", "host": "Zn", "guest": "Sc", "share": 0.4, "nitrogen": 0.1}, "what": "one periodic stack of amorphous Zn₀.₆Sc₀.₄O₁.₀₃N₀.₁₁ and GaN(0001), with two interfaces", "formula": "Ga120Sc24Zn36H18N128O69", "method": "Quenched from the melt with the learned potential PET-MAD, and partly relaxed in r²SCAN with the channel's inner planes held. The barriers use this stack's line-up, HSE06 edges for the channel, and dielectric-dependent PBE0 edges for the vibrating glass. The channel is two mirrored halves, whose backs are capped with hydrogen and face each other across a gap.", "check_against_measurements": {"summary": "Barriers for holes were compared with 18 photoemission values from three groups, mostly of simple oxides on GaN. A change of insulator within one group's values was 0.63 eV off, against 1.03 eV for predicting no change, but among the metal oxides alone it was hardly better than predicting no change. Barriers for electrons failed the same check (1.6 eV off, no better than no change), and oxynitrides, the interface's own dipole and the other properties are unchecked.", "properties": {"barrier for holes": {"bar": "missed, with an error in a change of 0.63 eV, where 0.5 was allowed and predicting no change gives 1.03", "least_change_taken_as_resolved": "0.65 eV"}}, "failed": {"barrier for electrons": "an error in a change of 1.63 eV, against a bar of 0.50 and 1.60 for predicting no change"}}, "known_limit": "Against 12 measured cases on GaN and SiC, ten of this method's conduction edges were within about 0.8 eV, as often high as low. MgO's was about 3 eV too low, and that of an oxide of Al and Ti 1.5 eV too high. So a change in the barrier for electrons between insulators was no better than predicting none.", "caveats": ["By our own rule, a cell is partly crystallised if its cations' strongest Bragg peak is over half a perfect crystal's. Glassy ones have 0.15 to 0.4 of it, and some lie between.", "The hybrid's gaps of these glasses can miss those of real films by about 2 eV either way. Silica's is 9.9 eV against a measured 8.9 (Afanas'ev and Stesmans, 2000), and MgO's barriers on GaN are 2.3 eV for holes and 0.1 for electrons, against a measured 1.2 and 2.8 (Supardan and colleagues, 2019)."], "against_photoemission": "This very pair wasn't compared. In the check's ZnO on GaN, the barrier for holes is 0.71 eV below one group's measured value. Nitrogen moves the valence edge, and this design may miss by another amount.", "quench_ps": 14.1, "partly_crystallised": false, "strongest_bragg_peak_of_the_cations": 0.216, "barriers_ev": {"electrons": 0.104, "holes": 0.421}, "r2scan_gap_at_one_k_point_ev": 1.794, "largest_force_left_ev_angstrom": 0.315, "structure_from_learned_potential": {"lattice_angstrom": [[9.567, 5.524, 0.0], [-9.567, 5.524, 0.0], [0.0, 0.0, 47.342]], "sites_fractional": [["Ga", 0.999, 0.5058, 0.5908], ["Ga", 0.171, 0.84, 0.5947], ["Ga", 0.0019, 0.0012, 0.5953], ["Ga", 0.1669, 0.3336, 0.5926], ["Ga", 0.3303, 0.6637, 0.5936], ["Ga", 0.3319, 0.1665, 0.5931], ["Ga", 0.4993, 0.501, 0.591], ["Ga", 0.6664, 0.8361, 0.5851], ["Ga", 0.5009, 0.0037, 0.5934], ["Ga", 0.6634, 0.3355, 0.5911], ["Ga", 0.8326, 0.6714, 0.5953], ["Ga", 0.8361, 0.1762, 0.593], ["N", 0.1688, 0.6716, 0.579], ["N", 0.3365, 0.0037, 0.579], ["N", 0.1643, 0.1656, 0.5796], ["N", 0.3322, 0.5001, 0.5786], ["N", 0.4976, 0.8341, 0.5797], ["N", 0.4965, 0.3333, 0.5784], ["N", 0.6675, 0.6697, 0.5784], ["N", 0.8354, 0.0054, 0.5806], ["N", 0.668, 0.1691, 0.579], ["N", 0.83, 0.5045, 0.5789], ["N", 0.9997, 0.8358, 0.5803], ["N", 0.0021, 0.3377, 0.5789], ["Ga", 0.1671, 0.6681, 0.5381], ["Ga", 0.333, 0.0002, 0.5381], ["Ga", 0.1666, 0.1663, 0.5382], ["Ga", 0.3326, 0.4999, 0.5377], ["Ga", 0.4973, 0.8333, 0.5373], ["Ga", 0.4989, 0.3323, 0.5375], ["Ga", 0.6675, 0.6652, 0.5369], ["Ga", 0.8365, 0.0029, 0.5376], ["Ga", 0.6667, 0.1668, 0.5378], ["Ga", 0.833, 0.501, 0.5378], ["Ga", 0.0003, 0.8335, 0.5389], ["Ga", 0.0008, 0.3342, 0.5377], ["N", 0.0, 0.5, 0.5243], ["N", 0.1667, 0.8333, 0.5243], ["N", 0.0, 0.0, 0.5243], ["N", 0.1667, 0.3333, 0.5243], ["N", 0.3333, 0.6667, 0.5243], ["N", 0.3333, 0.1667, 0.5243], ["N", 0.5, 0.5, 0.5243], ["N", 0.6667, 0.8333, 0.5243], ["N", 0.5, 0.0, 0.5243], ["N", 0.6667, 0.3333, 0.5243], ["N", 0.8333, 0.6667, 0.5243], ["N", 0.8333, 0.1667, 0.5243], ["Ga", 0.0, 0.5, 0.4829], ["Ga", 0.1667, 0.8333, 0.4829], ["Ga", 0.0, 0.0, 0.4829], ["Ga", 0.1667, 0.3333, 0.4829], ["Ga", 0.3333, 0.6667, 0.4829], ["Ga", 0.3333, 0.1667, 0.4829], ["Ga", 0.5, 0.5, 0.4829], ["Ga", 0.6667, 0.8333, 0.4829], ["Ga", 0.5, 0.0, 0.4829], ["Ga", 0.6667, 0.3333, 0.4829], ["Ga", 0.8333, 0.6667, 0.4829], ["Ga", 0.8333, 0.1667, 0.4829], ["N", 0.1667, 0.6667, 0.4694], ["N", 0.3333, 1.0, 0.4694], ["N", 0.1667, 0.1667, 0.4694], ["N", 0.3333, 0.5, 0.4694], ["N", 0.5, 0.8333, 0.4694], ["N", 0.5, 0.3333, 0.4694], ["N", 0.6667, 0.6667, 0.4694], ["N", 0.8333, 1.0, 0.4694], ["N", 0.6667, 0.1667, 0.4694], ["N", 0.8333, 0.5, 0.4694], ["N", 0.0, 0.8333, 0.4694], ["N", 1.0, 0.3333, 0.4694], ["Ga", 0.1667, 0.6667, 0.4281], ["Ga", 0.3333, 1.0, 0.4281], ["Ga", 0.1667, 0.1667, 0.4281], ["Ga", 0.3333, 0.5, 0.4281], ["Ga", 0.5, 0.8333, 0.4281], ["Ga", 0.5, 0.3333, 0.4281], ["Ga", 0.6667, 0.6667, 0.4281], ["Ga", 0.8333, 1.0, 0.4281], ["Ga", 0.6667, 0.1667, 0.4281], ["Ga", 0.8333, 0.5, 0.4281], ["Ga", 0.0, 0.8333, 0.4281], ["Ga", 1.0, 0.3333, 0.4281], ["N", 0.0, 0.5, 0.4146], ["N", 0.1667, 0.8333, 0.4146], ["N", 0.0, 0.0, 0.4146], ["N", 0.1667, 0.3333, 0.4146], ["N", 0.3333, 0.6667, 0.4146], ["N", 0.3333, 0.1667, 0.4146], ["N", 0.5, 0.5, 0.4146], ["N", 0.6667, 0.8333, 0.4146], ["N", 0.5, 0.0, 0.4146], ["N", 0.6667, 0.3333, 0.4146], ["N", 0.8333, 0.6667, 0.4146], ["N", 0.8333, 0.1667, 0.4146], ["Ga", 0.0, 0.5, 0.3732], ["Ga", 0.1667, 0.8333, 0.3732], ["Ga", 0.0, 0.0, 0.3732], ["Ga", 0.1667, 0.3333, 0.3732], ["Ga", 0.3333, 0.6667, 0.3732], ["Ga", 0.3333, 0.1667, 0.3732], ["Ga", 0.5, 0.5, 0.3732], ["Ga", 0.6667, 0.8333, 0.3732], ["Ga", 0.5, 0.0, 0.3732], ["Ga", 0.6667, 0.3333, 0.3732], ["Ga", 0.8333, 0.6667, 0.3732], ["Ga", 0.8333, 0.1667, 0.3732], ["N", 0.1667, 0.6667, 0.3597], ["N", 0.3333, 1.0, 0.3597], ["N", 0.1667, 0.1667, 0.3597], ["N", 0.3333, 0.5, 0.3597], ["N", 0.5, 0.8333, 0.3597], ["N", 0.5, 0.3333, 0.3597], ["N", 0.6667, 0.6667, 0.3597], ["N", 0.8333, 1.0, 0.3597], ["N", 0.6667, 0.1667, 0.3597], ["N", 0.8333, 0.5, 0.3597], ["N", 0.0, 0.8333, 0.3597], ["N", 1.0, 0.3333, 0.3597], ["H", 0.3333, 1.0, 0.3382], ["H", 0.1667, 0.1667, 0.3382], ["H", 0.3333, 0.5, 0.3382], ["H", 0.5, 0.8333, 0.3382], ["H", 0.6667, 0.6667, 0.3382], ["H", 0.6667, 0.1667, 0.3382], ["H", 0.8333, 0.5, 0.3382], ["H", 0.0, 0.8333, 0.3382], ["H", 1.0, 0.3333, 0.3382], ["Ga", 0.0023, 0.4993, 0.9993], ["Ga", 0.1659, 0.8308, 0.9993], ["Ga", 0.999, 0.9979, 0.0013], ["Ga", 0.1684, 0.3319, 0.0008], ["Ga", 0.3344, 0.6666, 0.9983], ["Ga", 0.3339, 0.168, 0.9999], ["Ga", 0.5018, 0.5009, 0.0005], ["Ga", 0.6701, 0.8351, 0.9993], ["Ga", 0.5009, 0.0015, 0.9989], ["Ga", 0.6674, 0.3329, 0.9991], ["Ga", 0.8345, 0.6618, 0.0019], ["Ga", 0.833, 0.1694, 0.9992], ["N", 0.1682, 0.6658, 0.0129], ["N", 0.3326, 0.9995, 0.0128], ["N", 0.167, 0.1643, 0.014], ["N", 0.3347, 0.5013, 0.0133], ["N", 0.5017, 0.8341, 0.0121], ["N", 0.5013, 0.3334, 0.0132], ["N", 0.6688, 0.6682, 0.0136], ["N", 0.8329, 0.0015, 0.0135], ["N", 0.6653, 0.1669, 0.0135], ["N", 0.8346, 0.4951, 0.0138], ["N", 0.0013, 0.8316, 0.0138], ["N", 0.0015, 0.3339, 0.0136], ["Ga", 0.1669, 0.6663, 0.0543], ["Ga", 0.3335, 0.9999, 0.0543], ["Ga", 0.167, 0.1665, 0.055], ["Ga", 0.3335, 0.5005, 0.0546], ["Ga", 0.5002, 0.8335, 0.054], ["Ga", 0.5005, 0.3332, 0.0546], ["Ga", 0.6669, 0.6673, 0.0548], ["Ga", 0.833, 0.0005, 0.0547], ["Ga", 0.6666, 0.1668, 0.0545], ["Ga", 0.8335, 0.4985, 0.0549], ["Ga", 0.0008, 0.8333, 0.055], ["Ga", 0.9999, 0.3334, 0.0546], ["N", 0.0, 0.5, 0.0684], ["N", 0.1667, 0.8333, 0.0684], ["N", 0.0, 0.0, 0.0684], ["N", 0.1667, 0.3333, 0.0684], ["N", 0.3333, 0.6667, 0.0684], ["N", 0.3333, 0.1667, 0.0684], ["N", 0.5, 0.5, 0.0684], ["N", 0.6667, 0.8333, 0.0684], ["N", 0.5, 0.0, 0.0684], ["N", 0.6667, 0.3333, 0.0684], ["N", 0.8333, 0.6667, 0.0684], ["N", 0.8333, 0.1667, 0.0684], ["Ga", 0.0, 0.5, 0.1097], ["Ga", 0.1667, 0.8333, 0.1097], ["Ga", 0.0, 0.0, 0.1097], ["Ga", 0.1667, 0.3333, 0.1097], ["Ga", 0.3333, 0.6667, 0.1097], ["Ga", 0.3333, 0.1667, 0.1097], ["Ga", 0.5, 0.5, 0.1097], ["Ga", 0.6667, 0.8333, 0.1097], ["Ga", 0.5, 0.0, 0.1097], ["Ga", 0.6667, 0.3333, 0.1097], ["Ga", 0.8333, 0.6667, 0.1097], ["Ga", 0.8333, 0.1667, 0.1097], ["N", 0.1667, 0.6667, 0.1232], ["N", 0.3333, 1.0, 0.1232], ["N", 0.1667, 0.1667, 0.1232], ["N", 0.3333, 0.5, 0.1232], ["N", 0.5, 0.8333, 0.1232], ["N", 0.5, 0.3333, 0.1232], ["N", 0.6667, 0.6667, 0.1232], ["N", 0.8333, 1.0, 0.1232], ["N", 0.6667, 0.1667, 0.1232], ["N", 0.8333, 0.5, 0.1232], ["N", 0.0, 0.8333, 0.1232], ["N", 1.0, 0.3333, 0.1232], ["Ga", 0.1667, 0.6667, 0.1646], ["Ga", 0.3333, 1.0, 0.1646], ["Ga", 0.1667, 0.1667, 0.1646], ["Ga", 0.3333, 0.5, 0.1646], ["Ga", 0.5, 0.8333, 0.1646], ["Ga", 0.5, 0.3333, 0.1646], ["Ga", 0.6667, 0.6667, 0.1646], ["Ga", 0.8333, 1.0, 0.1646], ["Ga", 0.6667, 0.1667, 0.1646], ["Ga", 0.8333, 0.5, 0.1646], ["Ga", 0.0, 0.8333, 0.1646], ["Ga", 1.0, 0.3333, 0.1646], ["N", 0.0, 0.5, 0.1781], ["N", 0.1667, 0.8333, 0.1781], ["N", 0.0, 0.0, 0.1781], ["N", 0.1667, 0.3333, 0.1781], ["N", 0.3333, 0.6667, 0.1781], ["N", 0.3333, 0.1667, 0.1781], ["N", 0.5, 0.5, 0.1781], ["N", 0.6667, 0.8333, 0.1781], ["N", 0.5, 0.0, 0.1781], ["N", 0.6667, 0.3333, 0.1781], ["N", 0.8333, 0.6667, 0.1781], ["N", 0.8333, 0.1667, 0.1781], ["Ga", 0.0, 0.5, 0.2194], ["Ga", 0.1667, 0.8333, 0.2194], ["Ga", 0.0, 0.0, 0.2194], ["Ga", 0.1667, 0.3333, 0.2194], ["Ga", 0.3333, 0.6667, 0.2194], ["Ga", 0.3333, 0.1667, 0.2194], ["Ga", 0.5, 0.5, 0.2194], ["Ga", 0.6667, 0.8333, 0.2194], ["Ga", 0.5, 0.0, 0.2194], ["Ga", 0.6667, 0.3333, 0.2194], ["Ga", 0.8333, 0.6667, 0.2194], ["Ga", 0.8333, 0.1667, 0.2194], ["N", 0.1667, 0.6667, 0.233], ["N", 0.3333, 1.0, 0.233], ["N", 0.1667, 0.1667, 0.233], ["N", 0.3333, 0.5, 0.233], ["N", 0.5, 0.8333, 0.233], ["N", 0.5, 0.3333, 0.233], ["N", 0.6667, 0.6667, 0.233], ["N", 0.8333, 1.0, 0.233], ["N", 0.6667, 0.1667, 0.233], ["N", 0.8333, 0.5, 0.233], ["N", 0.0, 0.8333, 0.233], ["N", 1.0, 0.3333, 0.233], ["H", 0.3333, 1.0, 0.2545], ["H", 0.1667, 0.1667, 0.2545], ["H", 0.3333, 0.5, 0.2545], ["H", 0.5, 0.8333, 0.2545], ["H", 0.6667, 0.6667, 0.2545], ["H", 0.6667, 0.1667, 0.2545], ["H", 0.8333, 0.5, 0.2545], ["H", 0.0, 0.8333, 0.2545], ["H", 1.0, 0.3333, 0.2545], ["Zn", 0.0057, 0.8175, 0.6502], ["Zn", 0.8584, 0.4869, 0.8313], ["Sc", 0.3239, 0.1742, 0.8855], ["O", 0.1842, 0.0262, 0.9105], ["Zn", 0.6703, 0.2745, 0.7845], ["O", 0.086, 0.9291, 0.7469], ["O", 0.0273, 0.7368, 0.6863], ["O", 0.1241, 0.6644, 0.7322], ["O", 0.326, 0.9345, 0.7461], ["O", 0.6673, 0.3406, 0.9589], ["N", 0.8281, 0.1811, 0.9595], ["O", 0.6732, 0.1115, 0.7356], ["Zn", 0.0233, 0.3704, 0.6491], ["Sc", 0.1749, 0.1741, 0.6603], ["Sc", 0.6723, 0.2697, 0.7151], ["Sc", 0.6535, 0.3278, 0.8783], ["Zn", 0.6603, 0.6656, 0.6515], ["Zn", 0.3401, 0.4943, 0.6498], ["O", 0.5053, 0.5062, 0.6296], ["O", 0.1314, 0.5645, 0.7832], ["Zn", 0.6771, 0.5296, 0.7405], ["O", 0.2016, 0.0503, 0.6928], ["Zn", 0.7765, 0.1217, 0.8722], ["O", 0.8638, 0.3554, 0.7932], ["Zn", 0.8399, 0.0272, 0.9448], ["O", 0.6831, 0.8306, 0.9588], ["Zn", 0.1471, 0.1428, 0.9426], ["O", 0.9849, 0.9847, 0.9622], ["Sc", 0.9439, 0.5567, 0.7671], ["O", 0.2914, 0.5045, 0.8503], ["O", 0.1817, 0.8272, 0.9601], ["O", 0.8991, 0.6345, 0.8036], ["Zn", 0.0502, 0.7892, 0.8259], ["O", 0.6503, 0.331, 0.6304], ["Sc", 0.6649, 0.1671, 0.9366], ["Zn", 0.4728, 0.6161, 0.838], ["O", 0.2028, 0.1889, 0.8561], ["O", 0.9766, 0.2733, 0.8654], ["O", 0.2135, 0.922, 0.8086], ["O", 0.5216, 0.6549, 0.902], ["O", 0.5066, 0.5047, 0.9615], ["O", 0.0472, 0.5611, 0.8467], ["O", 0.341, 0.6697, 0.9587], ["Sc", 0.6899, 0.5924, 0.8099], ["O", 0.8553, 0.4076, 0.7367], ["O", 0.8466, 0.1998, 0.6323], ["O", 0.7703, 0.2969, 0.8502], ["O", 0.0233, 0.2459, 0.7398], ["O", 0.0084, 0.6292, 0.9091], ["Zn", 0.5639, 0.7114, 0.7674], ["O", 0.5484, 0.6956, 0.6777], ["O", 0.5495, 0.3313, 0.7316], ["O", 0.8427, 0.6453, 0.9635], ["Zn", 0.3475, 0.0012, 0.652], ["Sc", 0.1824, 0.8706, 0.7135], ["Zn", 0.7516, 0.8897, 0.8145], ["O", 0.3552, 0.8472, 0.6897], ["N", 0.1817, 0.8486, 0.6342], ["O", 0.868, 0.9539, 0.73], ["O", 0.4999, 0.111, 0.7878], ["Zn", 0.5178, 0.9886, 0.7588], ["N", 0.0137, 0.1598, 0.687], ["O", 0.3246, 0.2142, 0.7998], ["O", 0.3197, 0.6436, 0.6324], ["O", 0.0951, 0.3195, 0.8077], ["Zn", 0.3854, 0.227, 0.7052], ["Zn", 0.8184, 0.5022, 0.6467], ["O", 0.9909, 0.5112, 0.6298], ["Zn", 0.8778, 0.8212, 0.7552], ["O", 0.499, 0.0231, 0.9599], ["Zn", 0.3248, 0.4949, 0.8938], ["Zn", 0.1663, 0.5312, 0.8221], ["Zn", 0.0424, 0.3628, 0.77], ["Zn", 0.4594, 0.9988, 0.8874], ["O", 0.8666, 0.6491, 0.7392], ["O", 0.5171, 0.014, 0.6322], ["Sc", 0.0196, 0.3277, 0.9405], ["Zn", 0.462, 0.5267, 0.7022], ["Zn", 0.0847, 0.3443, 0.7041], ["O", 0.6774, 0.4856, 0.9078], ["N", 0.8212, 0.6747, 0.6357], ["O", 0.1631, 0.3265, 0.632], ["N", 0.1035, 0.4955, 0.6831], ["Sc", 0.8247, 0.0872, 0.7166], ["O", 0.2964, 0.8549, 0.9076], ["O", 0.5148, 0.1699, 0.6812], ["O", 0.3326, 0.1747, 0.9599], ["O", 0.8599, 0.7979, 0.9075], ["O", 0.2795, 0.2046, 0.7447], ["O", 0.6608, 0.7241, 0.8448], ["O", 0.7838, 0.049, 0.8323], ["Sc", 0.7336, 0.6566, 0.8785], ["O", 0.9985, 0.0068, 0.635], ["O", 0.795, 0.3833, 0.6805], ["Sc", 0.8393, 0.5073, 0.9361], ["Zn", 0.2485, 0.6594, 0.6974], ["O", 0.9988, 0.1541, 0.9171], ["Sc", 0.5023, 0.36, 0.9364], ["O", 0.6921, 0.4918, 0.8505], ["Sc", 0.2647, 0.3235, 0.8235], ["O", 0.0123, 0.5022, 0.959], ["O", 0.7075, 0.0328, 0.6783], ["Sc", 0.0857, 0.0919, 0.7248], ["N", 0.6399, 0.0228, 0.8998], ["Sc", 0.3251, 0.9998, 0.9399], ["Sc", 0.2588, 0.0326, 0.7713], ["O", 0.3268, 0.1645, 0.6325], ["Sc", 0.9992, 0.4582, 0.883], ["O", 0.8182, 0.3408, 0.9085], ["Sc", 0.1892, 0.674, 0.9348], ["O", 0.1594, 0.3124, 0.9623], ["Zn", 0.4871, 0.3335, 0.6502], ["O", 0.5065, 0.5495, 0.7417], ["O", 0.3638, 0.348, 0.9052], ["O", 0.4962, 0.187, 0.9125], ["Zn", 0.5029, 0.6616, 0.9453], ["O", 0.4558, 0.1378, 0.8598], ["Zn", 0.0688, 0.1825, 0.8809], ["Zn", 0.8797, 0.067, 0.656], ["N", 0.3638, 0.3631, 0.679], ["Zn", 0.5283, 0.8614, 0.678], ["Zn", 0.2688, 0.7286, 0.7615], ["Zn", 0.1698, 0.676, 0.6452], ["Sc", 0.8988, 0.2475, 0.8248], ["Sc", 0.9557, 0.5496, 0.7041], ["O", 0.6436, 0.4381, 0.7816], ["O", 0.4581, 0.7979, 0.7692], ["Zn", 0.3892, 0.0877, 0.822], ["Sc", 0.4375, 0.3608, 0.7684], ["N", 0.7401, 0.7691, 0.7856], ["O", 0.9532, 0.7708, 0.8599], ["Zn", 0.5876, 0.8401, 0.8997], ["Zn", 0.8417, 0.798, 0.9471], ["Sc", 0.0461, 0.8216, 0.8964], ["O", 0.4505, 0.4965, 0.8043], ["O", 0.1572, 0.4901, 0.9095], ["Sc", 0.6629, 0.1767, 0.6543]]}, "structure_after_r2scan": {"lattice_angstrom": [[9.567, 5.524, 0.0], [-9.567, 5.524, 0.0], [0.0, 0.0, 47.342]], "sites_fractional": [["Ga", 0.0003, 0.4977, 0.5918], ["Ga", 0.1696, 0.8307, 0.5959], ["Ga", 0.9995, 0.9965, 0.5959], ["Ga", 0.1651, 0.3294, 0.5927], ["Ga", 0.3324, 0.66, 0.5938], ["Ga", 0.3272, 0.1616, 0.5941], ["Ga", 0.4984, 0.4944, 0.5928], ["Ga", 0.6646, 0.8315, 0.5855], ["Ga", 0.4991, 0.001, 0.5928], ["Ga", 0.6643, 0.3299, 0.5908], ["Ga", 0.8329, 0.6654, 0.5952], ["Ga", 0.8321, 0.1684, 0.5923], ["N", 0.1684, 0.6647, 0.5794], ["N", 0.3321, 0.9985, 0.5797], ["N", 0.1613, 0.1608, 0.5796], ["N", 0.3335, 0.4956, 0.579], ["N", 0.4971, 0.8317, 0.5794], ["N", 0.4958, 0.3282, 0.579], ["N", 0.6654, 0.6639, 0.5793], ["N", 0.8342, 0.9993, 0.5802], ["N", 0.6656, 0.1638, 0.5781], ["N", 0.8325, 0.4996, 0.5792], ["N", 0.0003, 0.8319, 0.5809], ["N", 0.9997, 0.3308, 0.5786], ["Ga", 0.1669, 0.6672, 0.5384], ["Ga", 0.3323, 0.9997, 0.5386], ["Ga", 0.1661, 0.1657, 0.5385], ["Ga", 0.3331, 0.4993, 0.5381], ["Ga", 0.4973, 0.8331, 0.5374], ["Ga", 0.4985, 0.3319, 0.538], ["Ga", 0.6669, 0.6641, 0.5374], ["Ga", 0.8363, 0.0021, 0.5376], ["Ga", 0.6664, 0.1663, 0.5375], ["Ga", 0.8337, 0.5005, 0.5381], ["Ga", 0.0007, 0.8334, 0.5393], ["Ga", 0.0007, 0.3337, 0.5378], ["N", 0.0, 0.5, 0.5243], ["N", 0.1667, 0.8333, 0.5243], ["N", 0.0, 0.0, 0.5243], ["N", 0.1667, 0.3333, 0.5243], ["N", 0.3333, 0.6667, 0.5243], ["N", 0.3333, 0.1667, 0.5243], ["N", 0.5, 0.5, 0.5243], ["N", 0.6667, 0.8333, 0.5243], ["N", 0.5, 0.0, 0.5243], ["N", 0.6667, 0.3333, 0.5243], ["N", 0.8333, 0.6667, 0.5243], ["N", 0.8333, 0.1667, 0.5243], ["Ga", 0.0, 0.5, 0.4829], ["Ga", 0.1667, 0.8333, 0.4829], ["Ga", 0.0, 0.0, 0.4829], ["Ga", 0.1667, 0.3333, 0.4829], ["Ga", 0.3333, 0.6667, 0.4829], ["Ga", 0.3333, 0.1667, 0.4829], ["Ga", 0.5, 0.5, 0.4829], ["Ga", 0.6667, 0.8333, 0.4829], ["Ga", 0.5, 0.0, 0.4829], ["Ga", 0.6667, 0.3333, 0.4829], ["Ga", 0.8333, 0.6667, 0.4829], ["Ga", 0.8333, 0.1667, 0.4829], ["N", 0.1667, 0.6667, 0.4694], ["N", 0.3333, 1.0, 0.4694], ["N", 0.1667, 0.1667, 0.4694], ["N", 0.3333, 0.5, 0.4694], ["N", 0.5, 0.8333, 0.4694], ["N", 0.5, 0.3333, 0.4694], ["N", 0.6667, 0.6667, 0.4694], ["N", 0.8333, 1.0, 0.4694], ["N", 0.6667, 0.1667, 0.4694], ["N", 0.8333, 0.5, 0.4694], ["N", 0.0, 0.8333, 0.4694], ["N", 1.0, 0.3333, 0.4694], ["Ga", 0.1667, 0.6667, 0.4281], ["Ga", 0.3333, 1.0, 0.4281], ["Ga", 0.1667, 0.1667, 0.4281], ["Ga", 0.3333, 0.5, 0.4281], ["Ga", 0.5, 0.8333, 0.4281], ["Ga", 0.5, 0.3333, 0.4281], ["Ga", 0.6667, 0.6667, 0.4281], ["Ga", 0.8333, 1.0, 0.4281], ["Ga", 0.6667, 0.1667, 0.4281], ["Ga", 0.8333, 0.5, 0.4281], ["Ga", 0.0, 0.8333, 0.4281], ["Ga", 1.0, 0.3333, 0.4281], ["N", 0.0, 0.5, 0.4146], ["N", 0.1667, 0.8333, 0.4146], ["N", 0.0, 0.0, 0.4146], ["N", 0.1667, 0.3333, 0.4146], ["N", 0.3333, 0.6667, 0.4146], ["N", 0.3333, 0.1667, 0.4146], ["N", 0.5, 0.5, 0.4146], ["N", 0.6667, 0.8333, 0.4146], ["N", 0.5, 0.0, 0.4146], ["N", 0.6667, 0.3333, 0.4146], ["N", 0.8333, 0.6667, 0.4146], ["N", 0.8333, 0.1667, 0.4146], ["Ga", 0.0, 0.5, 0.3732], ["Ga", 0.1667, 0.8333, 0.3732], ["Ga", 0.0, 0.0, 0.3732], ["Ga", 0.1667, 0.3333, 0.3732], ["Ga", 0.3333, 0.6667, 0.3732], ["Ga", 0.3333, 0.1667, 0.3732], ["Ga", 0.5, 0.5, 0.3732], ["Ga", 0.6667, 0.8333, 0.3732], ["Ga", 0.5, 0.0, 0.3732], ["Ga", 0.6667, 0.3333, 0.3732], ["Ga", 0.8333, 0.6667, 0.3732], ["Ga", 0.8333, 0.1667, 0.3732], ["N", 0.1667, 0.6667, 0.3597], ["N", 0.3333, 1.0, 0.3597], ["N", 0.1667, 0.1667, 0.3597], ["N", 0.3333, 0.5, 0.3597], ["N", 0.5, 0.8333, 0.3597], ["N", 0.5, 0.3333, 0.3597], ["N", 0.6667, 0.6667, 0.3597], ["N", 0.8333, 1.0, 0.3597], ["N", 0.6667, 0.1667, 0.3597], ["N", 0.8333, 0.5, 0.3597], ["N", 0.0, 0.8333, 0.3597], ["N", 1.0, 0.3333, 0.3597], ["H", 0.3333, 1.0, 0.3382], ["H", 0.1667, 0.1667, 0.3382], ["H", 0.3333, 0.5, 0.3382], ["H", 0.5, 0.8333, 0.3382], ["H", 0.6667, 0.6667, 0.3382], ["H", 0.6667, 0.1667, 0.3382], ["H", 0.8333, 0.5, 0.3382], ["H", 0.0, 0.8333, 0.3382], ["H", 1.0, 0.3333, 0.3382], ["Ga", 0.0036, 0.5012, 0.9993], ["Ga", 0.1672, 0.8329, 0.9992], ["Ga", 0.0004, 0.0003, 0.0013], ["Ga", 0.1695, 0.3337, 0.0008], ["Ga", 0.3358, 0.6685, 0.9983], ["Ga", 0.3349, 0.17, 0.9999], ["Ga", 0.5025, 0.5032, 0.0001], ["Ga", 0.6722, 0.8372, 0.9992], ["Ga", 0.5021, 0.0035, 0.9986], ["Ga", 0.6681, 0.3343, 0.9989], ["Ga", 0.835, 0.6631, 0.0019], ["Ga", 0.8339, 0.1711, 0.9989], ["N", 0.1696, 0.6679, 0.0128], ["N", 0.334, 0.0015, 0.0127], ["N", 0.1685, 0.1664, 0.014], ["N", 0.3357, 0.503, 0.0133], ["N", 0.5033, 0.8362, 0.012], ["N", 0.5025, 0.3357, 0.013], ["N", 0.6696, 0.6697, 0.0136], ["N", 0.8344, 0.0036, 0.0136], ["N", 0.6662, 0.1686, 0.0133], ["N", 0.8355, 0.4964, 0.0137], ["N", 0.0022, 0.8331, 0.0137], ["N", 0.0027, 0.3357, 0.0135], ["Ga", 0.1671, 0.6666, 0.0543], ["Ga", 0.3336, 0.0002, 0.0542], ["Ga", 0.1671, 0.1667, 0.055], ["Ga", 0.3336, 0.5008, 0.0545], ["Ga", 0.5005, 0.8339, 0.0539], ["Ga", 0.5007, 0.3336, 0.0545], ["Ga", 0.6669, 0.6674, 0.0548], ["Ga", 0.833, 0.0007, 0.0547], ["Ga", 0.6666, 0.167, 0.0544], ["Ga", 0.8336, 0.4986, 0.0548], ["Ga", 0.0009, 0.8335, 0.0549], ["Ga", 1.0, 0.3336, 0.0545], ["N", 0.0, 0.5, 0.0684], ["N", 0.1667, 0.8333, 0.0684], ["N", 0.0, 0.0, 0.0684], ["N", 0.1667, 0.3333, 0.0684], ["N", 0.3333, 0.6667, 0.0684], ["N", 0.3333, 0.1667, 0.0684], ["N", 0.5, 0.5, 0.0684], ["N", 0.6667, 0.8333, 0.0684], ["N", 0.5, 0.0, 0.0684], ["N", 0.6667, 0.3333, 0.0684], ["N", 0.8333, 0.6667, 0.0684], ["N", 0.8333, 0.1667, 0.0684], ["Ga", 0.0, 0.5, 0.1097], ["Ga", 0.1667, 0.8333, 0.1097], ["Ga", 0.0, 0.0, 0.1097], ["Ga", 0.1667, 0.3333, 0.1097], ["Ga", 0.3333, 0.6667, 0.1097], ["Ga", 0.3333, 0.1667, 0.1097], ["Ga", 0.5, 0.5, 0.1097], ["Ga", 0.6667, 0.8333, 0.1097], ["Ga", 0.5, 0.0, 0.1097], ["Ga", 0.6667, 0.3333, 0.1097], ["Ga", 0.8333, 0.6667, 0.1097], ["Ga", 0.8333, 0.1667, 0.1097], ["N", 0.1667, 0.6667, 0.1232], ["N", 0.3333, 1.0, 0.1232], ["N", 0.1667, 0.1667, 0.1232], ["N", 0.3333, 0.5, 0.1232], ["N", 0.5, 0.8333, 0.1232], ["N", 0.5, 0.3333, 0.1232], ["N", 0.6667, 0.6667, 0.1232], ["N", 0.8333, 1.0, 0.1232], ["N", 0.6667, 0.1667, 0.1232], ["N", 0.8333, 0.5, 0.1232], ["N", 0.0, 0.8333, 0.1232], ["N", 1.0, 0.3333, 0.1232], ["Ga", 0.1667, 0.6667, 0.1646], ["Ga", 0.3333, 1.0, 0.1646], ["Ga", 0.1667, 0.1667, 0.1646], ["Ga", 0.3333, 0.5, 0.1646], ["Ga", 0.5, 0.8333, 0.1646], ["Ga", 0.5, 0.3333, 0.1646], ["Ga", 0.6667, 0.6667, 0.1646], ["Ga", 0.8333, 1.0, 0.1646], ["Ga", 0.6667, 0.1667, 0.1646], ["Ga", 0.8333, 0.5, 0.1646], ["Ga", 0.0, 0.8333, 0.1646], ["Ga", 1.0, 0.3333, 0.1646], ["N", 0.0, 0.5, 0.1781], ["N", 0.1667, 0.8333, 0.1781], ["N", 0.0, 0.0, 0.1781], ["N", 0.1667, 0.3333, 0.1781], ["N", 0.3333, 0.6667, 0.1781], ["N", 0.3333, 0.1667, 0.1781], ["N", 0.5, 0.5, 0.1781], ["N", 0.6667, 0.8333, 0.1781], ["N", 0.5, 0.0, 0.1781], ["N", 0.6667, 0.3333, 0.1781], ["N", 0.8333, 0.6667, 0.1781], ["N", 0.8333, 0.1667, 0.1781], ["Ga", 0.0, 0.5, 0.2194], ["Ga", 0.1667, 0.8333, 0.2194], ["Ga", 0.0, 0.0, 0.2194], ["Ga", 0.1667, 0.3333, 0.2194], ["Ga", 0.3333, 0.6667, 0.2194], ["Ga", 0.3333, 0.1667, 0.2194], ["Ga", 0.5, 0.5, 0.2194], ["Ga", 0.6667, 0.8333, 0.2194], ["Ga", 0.5, 0.0, 0.2194], ["Ga", 0.6667, 0.3333, 0.2194], ["Ga", 0.8333, 0.6667, 0.2194], ["Ga", 0.8333, 0.1667, 0.2194], ["N", 0.1667, 0.6667, 0.233], ["N", 0.3333, 1.0, 0.233], ["N", 0.1667, 0.1667, 0.233], ["N", 0.3333, 0.5, 0.233], ["N", 0.5, 0.8333, 0.233], ["N", 0.5, 0.3333, 0.233], ["N", 0.6667, 0.6667, 0.233], ["N", 0.8333, 1.0, 0.233], ["N", 0.6667, 0.1667, 0.233], ["N", 0.8333, 0.5, 0.233], ["N", 0.0, 0.8333, 0.233], ["N", 1.0, 0.3333, 0.233], ["H", 0.3333, 1.0, 0.2545], ["H", 0.1667, 0.1667, 0.2545], ["H", 0.3333, 0.5, 0.2545], ["H", 0.5, 0.8333, 0.2545], ["H", 0.6667, 0.6667, 0.2545], ["H", 0.6667, 0.1667, 0.2545], ["H", 0.8333, 0.5, 0.2545], ["H", 0.0, 0.8333, 0.2545], ["H", 1.0, 0.3333, 0.2545], ["Zn", 0.0054, 0.8075, 0.651], ["Zn", 0.8796, 0.5382, 0.8356], ["Sc", 0.3275, 0.1805, 0.8847], ["O", 0.1888, 0.0347, 0.9104], ["Zn", 0.695, 0.2846, 0.7733], ["O", 0.0792, 0.9944, 0.7567], ["O", 0.9991, 0.7388, 0.6897], ["O", 0.1073, 0.6849, 0.7358], ["O", 0.2922, 0.9484, 0.7428], ["O", 0.6677, 0.3426, 0.9588], ["N", 0.8296, 0.1845, 0.9594], ["O", 0.6775, 0.1692, 0.7343], ["Zn", 0.002, 0.3349, 0.6518], ["Sc", 0.1638, 0.1731, 0.6607], ["Sc", 0.6745, 0.3204, 0.7106], ["Sc", 0.6581, 0.342, 0.8776], ["Zn", 0.6688, 0.6498, 0.6532], ["Zn", 0.3397, 0.4893, 0.6504], ["O", 0.5055, 0.4883, 0.6321], ["O", 0.1506, 0.6032, 0.7856], ["Zn", 0.7086, 0.5866, 0.7399], ["O", 0.1618, 0.0574, 0.6975], ["Zn", 0.7835, 0.1379, 0.8713], ["O", 0.8824, 0.3762, 0.7881], ["Zn", 0.8415, 0.0305, 0.9439], ["O", 0.6896, 0.8358, 0.959], ["Zn", 0.1491, 0.1472, 0.942], ["O", 0.9884, 0.9904, 0.9623], ["Sc", 0.9486, 0.5856, 0.7678], ["O", 0.3076, 0.5229, 0.8511], ["O", 0.1843, 0.8315, 0.9599], ["O", 0.9131, 0.6651, 0.8045], ["Zn", 0.0766, 0.8241, 0.8248], ["O", 0.6587, 0.3211, 0.6298], ["Sc", 0.6672, 0.1701, 0.9359], ["Zn", 0.4925, 0.6355, 0.8397], ["O", 0.2077, 0.2003, 0.8557], ["O", 0.9824, 0.2837, 0.8654], ["O", 0.2445, 0.9442, 0.8074], ["O", 0.5297, 0.6609, 0.9029], ["O", 0.5078, 0.5097, 0.9612], ["O", 0.0605, 0.5717, 0.8478], ["O", 0.3433, 0.6739, 0.9589], ["Sc", 0.6993, 0.6085, 0.8079], ["O", 0.8446, 0.459, 0.7346], ["O", 0.8249, 0.1731, 0.6311], ["O", 0.7941, 0.3405, 0.8504], ["O", 0.0574, 0.3104, 0.7364], ["O", 0.0104, 0.6314, 0.9094], ["Zn", 0.5624, 0.7539, 0.7658], ["O", 0.5789, 0.6898, 0.6819], ["O", 0.5738, 0.4183, 0.7208], ["O", 0.8434, 0.6473, 0.9635], ["Zn", 0.344, 0.9331, 0.655], ["Sc", 0.0884, 0.8617, 0.7237], ["Zn", 0.7419, 0.9135, 0.8187], ["O", 0.4097, 0.8879, 0.6896], ["N", 0.1743, 0.8196, 0.6355], ["O", 0.8785, 0.018, 0.7328], ["O", 0.5057, 0.1419, 0.7809], ["Zn", 0.4969, 0.015, 0.7452], ["N", 0.0055, 0.2041, 0.6827], ["O", 0.3397, 0.2419, 0.7999], ["O", 0.3395, 0.6468, 0.6322], ["O", 0.1121, 0.3498, 0.8078], ["Zn", 0.3715, 0.2297, 0.704], ["Zn", 0.8263, 0.4904, 0.6454], ["O", 0.9947, 0.4867, 0.631], ["Zn", 0.8712, 0.8858, 0.762], ["O", 0.5009, 0.028, 0.9597], ["Zn", 0.3297, 0.5024, 0.8942], ["Zn", 0.1866, 0.5563, 0.8232], ["Zn", 0.0712, 0.405, 0.7702], ["Zn", 0.4626, 0.0065, 0.8872], ["O", 0.8932, 0.7279, 0.746], ["O", 0.5129, 0.0132, 0.6316], ["Sc", 0.0224, 0.3318, 0.9405], ["Zn", 0.4681, 0.5216, 0.7066], ["Zn", 0.162, 0.3939, 0.6986], ["O", 0.6791, 0.4898, 0.9078], ["N", 0.825, 0.6609, 0.6353], ["O", 0.1609, 0.3258, 0.6315], ["N", 0.1553, 0.5566, 0.6861], ["Sc", 0.8443, 0.1503, 0.7144], ["O", 0.2924, 0.8609, 0.9067], ["O", 0.5173, 0.2087, 0.6807], ["O", 0.3344, 0.1788, 0.96], ["O", 0.8722, 0.8033, 0.9079], ["O", 0.3114, 0.2388, 0.7438], ["O", 0.6656, 0.773, 0.8532], ["O", 0.7839, 0.0861, 0.8306], ["Sc", 0.7307, 0.6667, 0.8813], ["O", 0.9898, 0.9966, 0.6361], ["O", 0.8195, 0.3751, 0.6794], ["Sc", 0.8412, 0.51, 0.9361], ["Zn", 0.2764, 0.7223, 0.7071], ["O", 0.0016, 0.1587, 0.9168], ["Sc", 0.5028, 0.3632, 0.9365], ["O", 0.6973, 0.5225, 0.8502], ["Sc", 0.2762, 0.3431, 0.8246], ["O", 0.0146, 0.5055, 0.9592], ["O", 0.7095, 0.0348, 0.6805], ["Sc", 0.0983, 0.1462, 0.7289], ["N", 0.6432, 0.0287, 0.8976], ["Sc", 0.3276, 0.0053, 0.9397], ["Sc", 0.2733, 0.0705, 0.7722], ["O", 0.3123, 0.1664, 0.6329], ["Sc", 0.0016, 0.4645, 0.8832], ["O", 0.8183, 0.3439, 0.9086], ["Sc", 0.1913, 0.6769, 0.9349], ["O", 0.1613, 0.3157, 0.9624], ["Zn", 0.4878, 0.3122, 0.6484], ["O", 0.5102, 0.5791, 0.7466], ["O", 0.369, 0.3539, 0.9047], ["O", 0.496, 0.1887, 0.9121], ["Zn", 0.5095, 0.6725, 0.9448], ["O", 0.4708, 0.1597, 0.8584], ["Zn", 0.0713, 0.1891, 0.8805], ["Zn", 0.8695, 0.0524, 0.6571], ["N", 0.3229, 0.368, 0.6841], ["Zn", 0.5538, 0.8451, 0.6835], ["Zn", 0.2672, 0.7725, 0.7649], ["Zn", 0.1753, 0.6494, 0.6488], ["Sc", 0.9106, 0.2846, 0.824], ["Sc", 0.9811, 0.558, 0.702], ["O", 0.6682, 0.4665, 0.7779], ["O", 0.4501, 0.8212, 0.7511], ["Zn", 0.4244, 0.121, 0.8191], ["Sc", 0.4616, 0.3967, 0.7685], ["N", 0.7206, 0.7932, 0.7893], ["O", 0.9777, 0.7871, 0.8589], ["Zn", 0.6036, 0.847, 0.8922], ["Zn", 0.8502, 0.8042, 0.9473], ["Sc", 0.0596, 0.828, 0.8961], ["O", 0.475, 0.5144, 0.8078], ["O", 0.1603, 0.4942, 0.9101], ["Sc", 0.6581, 0.1624, 0.6547]]}, "definitions": "The barrier for holes is the channel's valence edge less the insulator's, and that for electrons is the insulator's conduction edge less the channel's. By our own rule, the glass's valence edge passes over one filled level for every 20 anions, which in oxides usually puts it 0.2 to 0.7 eV under the highest, and with nitrogen can put it further. Its conduction edge passes over up to as many empty levels that are spread over fewer than ten atoms.", "run_times": ["r²SCAN and HSE06 on the channel's crystal (4 atoms): 11 s on 16 vCPUs (Intel Xeon).", "melt, quench and vibrations of the glass with PET-MAD, 6 runs (124 atoms): 908 to 1,030 s each on 4 vCPUs (Intel Xeon).", "r²SCAN relaxation of the glass in the DFT code, 6 runs (124 atoms): 237 to 978 s each on 16 vCPUs (Intel Xeon).", "levels of the glass in the DFT code, once with HSE06 and twice with dielectric-dependent PBE0, 6 runs (124 atoms): 455 to 862 s each on 16 vCPUs (AMD EPYC, Intel Xeon).", "melt and quench of the insulator on the channel with PET-MAD, 10 runs (305 atoms): 1,320 to 2,034 s each on 16 vCPUs (AMD EPYC).", "r²SCAN relaxation of the stack in the DFT code, 10 runs (395 atoms): 341 to 749 s each on 16 vCPUs (AMD EPYC, Intel Xeon)."]}